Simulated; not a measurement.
{"formula": "Cs3Ta(O2)4", "space_group": "I-42m", "property": "second-order optical susceptibility", "method": {"name": "r²SCAN perturbation theory to third order, for the electrons at low frequency with the ions held", "program": "The DFT code, with our own scripts for the figures over directions", "known_error": "In our tests on 17 crystals with gaps over 1.5 eV in r²SCAN, a main entry was typically 15% from the one measured with infrared light and at worst 3 times it, in NaNO₂, and small entries were far rougher."}, "notes": ["The response has local fields but no excitons, and keeps r²SCAN's own gap, which is about 4.0 eV on its k-mesh, though a mesh can miss the band edges.", "d is half of χ⁽²⁾, in Voigt's notation with x, y and z along a, b and c. Symmetry, and Kleinman's at low frequency, gives the entries that aren't listed, and all change sign in the inverted crystal.", "A powder's d is Kurtz and Perry's root mean square over orientations, which ignores phase matching. The largest d is a size, without its sign.", "Miller's ratio is the powder's d over the cube of the mean linear susceptibility.", "The values leave out spin–orbit coupling.", "The remaining notes are on the crystal's structure and ground state.", "In a wide-gap oxide of Ti, V, Nb, Ta, Mo or W, the gap in r²SCAN is typically 0 to 15% below the measured edge of absorption, by our tests."], "values": {"powder_d_pm_per_V": 0.9, "largest_d_with_pump_and_harmonic_polarised_alike_pm_per_V": 1.23, "light_polarised_for_that_d": "at θ = 55° from z and φ = 45° from x", "d_pm_per_V": {"d14": -1.07}, "refractive_indices_for_light_polarised": {"across c": 1.656, "along c": 1.669}, "miller_ratio_pm_per_V": 0.167}, "structure": {"cell": {"a": 7.435, "c": 8.292}, "sites": [["Cs", "2a", 0, 0, 0], ["Cs", "4d", 0, 0.5, 0.25], ["Ta", "2b", 0, 0, 0.5], ["O", "8i", 0.1294, 0.1294, 0.3227], ["O", "8i", 0.1953, 0.1953, 0.4821]], "relaxed_in": "r²SCAN", "starting_structure": "a calculated one from the Materials Project"}, "ground_state": {"method": "r²SCAN", "program": "dft", "energy_above_hull_meV_per_atom": 102, "magnetic_order": "none"}, "run_times": {"this_property": ["r²SCAN DFPT Raman tensors and χ⁽²⁾ with their ground state (12 atoms, 3×3×3 k-mesh, further k-points of its own for the field's response): 25 s on 16 vCPUs (AMD EPYC)."]}}